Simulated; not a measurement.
{"formula": "MoMnSb", "space_group": "F-43m", "property": "magnetic ground state among collinear orders", "method": {"name": "r²SCAN", "program": "dft", "known_error": "On metals of V to Ni other than oxides and halides in our tests, it told rightly whether a magnet has a net moment or is an antiferromagnet in 82 of 96, made strong magnets' net moments 14% too large on average, and gave moments to 13 of 22 that have no magnetic order."}, "notes": ["The moments are spins alone, and a site's is that within a sphere whose radius is about 0.4 of its atom's shortest bond.", "The values with spin–orbit coupling rest on a further run, with no atom moved and the spins started along c. All the others leave it out.", "r²SCAN can give a metal moments that are too large, or that the real one lacks, and can choose the wrong order."], "caution": "Some of these results are doubtful; see the notes after them.", "structure": {"cell": {"a": 5.889}, "sites": [["Mo", "4a", 0, 0, 0], ["Mn", "4c", 0.25, 0.25, 0.25], ["Sb", "4b", 0.5, 0.5, 0.5]], "relaxed_in": "r²SCAN", "starting_structure": "a calculated one from the Open Quantum Materials Database"}, "values": {"magnetic_order": "antiferromagnetic", "kind_of_order_is_decided_in_this_method": true, "net_moment_μB_per_formula_unit": 0.0, "site_moments_μB": {"Mo": [0.2, -0.2], "Mn": [0.93, -0.93]}, "with_spin_orbit": {"sizes_of_spin_moments_μB": {"Mo": 0.18, "Mn": 0.87}}, "without_it_on_the_same_k_points": {"sizes_of_spin_moments_μB": {"Mo": 0.18, "Mn": 0.88}}, "list_of_orders": [{"order": "the ground state's order (spins opposed in half of the Mn–Mn pairs at 4.15 Å and all at 5.87 Å)", "energy_meV_per_magnetic_atom": -3.5}, {"order": "no moments", "energy_meV_per_magnetic_atom": 0}, {"order": "spins opposed in 2/3 of the Mn–Mn pairs at 4.15 Å and none at 5.87 Å (0.5 μB on Mn)", "energy_meV_per_magnetic_atom": 0.6}, {"order": "spins opposed in 2/3 of the Mn–Mn pairs at 4.15 Å and 1/3 at 5.87 Å (0.5 μB on Mn)", "energy_meV_per_magnetic_atom": 0.6}]}, "ground_state": {"method": "r²SCAN", "program": "dft", "energy_above_hull_meV_per_atom": 284}, "notes_on_the_results": {"notes": ["By their coarse meshes of k-points, the list's energies can be several meV off.", "Spins are opposed in half of the Mn–Mn pairs at 4.16 Å and in all at 5.89 Å. The spins form alternating (111) layers, 3.4 Å apart.", "This is the lowest state found from nine collinear starts. The list's distances and energies, per Mn, are from rougher runs with fewer k-points, on the structure relaxed from parallel spins. With the two compared states relaxed and with the full k-points, this state lies 5.6 meV per Mn below the state without moments.", "The ground state's bands, in r²SCAN, touch or overlap only slightly, and that functional can close a real gap."]}}